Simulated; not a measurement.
{"formula": "GaAl(PO4)2", "space_group": "C2", "property": "lattice thermal conductivity", "of": {"temperature_K": 600}, "method": {"name": "the phonons' Boltzmann equation with three-phonon, four-phonon and isotope scattering, and wave-like tunnelling between branches, on forces from r²SCAN", "program": "The DFT code, phono3py 4.13 and FourPhonon 1.3, with our own scripts for the force constants", "known_error": "In our tests near 300 K, some in PBEsol, crystals that were too anharmonic for this method or had imaginary modes came out at 0.3 to 4 times the measured value."}, "notes": ["Ga and Al are ordered here on sites with like surroundings, over which a real sample may mix them at random. The conductivity is the ordered model's. Scattering by disorder is left out, so the disordered alloy's may be several times lower, above all where it mixes unlike masses.", "An element's sites are numbered in the order in which the structure lists them.", "Wavevectors q are in the reciprocal axes of the conventional cell.", "The remaining notes are on the crystal's structure and ground state.", "The gap in r²SCAN is typically 20 to 30% too narrow, by our tests."], "caution": "Some of these results are doubtful; see the notes after them.", "structure": {"cell": {"a": 7.044, "b": 7.028, "c": 6.911, "beta": 90.53}, "sites": [["Ga", "2a", 0, 0, 0], ["Al", "2b", 0, 0.6208, 0.5], ["P", "4c", 0.1871, 0.3086, 0.7498], ["O", "4c", 0.0551, 0.1387, 0.7855], ["O", "4c", 0.0682, 0.4833, 0.6981], ["O", "4c", 0.1836, 0.7655, 0.421], ["O", "4c", 0.1991, 0.8452, 0.0634]], "relaxed_in": "r²SCAN", "starting_structure": "a calculated one from the Materials Project"}, "values": {"conductivity_W_per_m_K": null}, "ground_state": {"method": "r²SCAN", "program": "dft", "energy_above_hull_meV_per_atom": 8, "magnetic_order": "none"}, "notes_on_the_results": {"notes": ["The conductivity isn't settled, since the calculation gives its phonons a mean width of 17.7% of their frequencies, counting none as over 100%, which is too wide for the method, whose limit is 8%. That width may be the method's error, since the crystal has stiff bonds, with phonons up to 1235 cm⁻¹, and where such bonds swing, as in a molecular ion, this method can overstate four-phonon scattering. Without four-phonon scattering, whose calculated rates are unsure once they are so high, the mean width would be 4.5%. The fitted force constants give no imaginary phonon.", "The solution itself came to 1.24 W/(m K), as a mean over directions. That and the figures below may be far off, and count as no values. In our tests, crystals that were too anharmonic mostly came out at 0.4 to 0.9 times their measured conductivities, but CuI at 4 times. The force constants were fitted to the forces in 142 randomly displaced supercells, with Born charges found by perturbation theory with r²SCAN.", "By direction, the solution came to 1.21 W/(m K) along a, 1.22 along b and 1.29 along c.", "The heat capacity is 2.46 MJ/(m³ K). In displacements as large as classical thermal motion's, the cubic forces are 19% of the harmonic ones. The strongest bonds set that figure, which says little of a loosely held atom. Over all the modes, most of which carry little heat, the phonons' widths are on average 17.7% of their frequencies, and would be 4.5% without four-phonon scattering. Four-phonon collisions make 68% of the scattering of those that carry the heat.", "Half of the heat is carried by phonons below 92 cm⁻¹, and nine tenths below 473, in a spectrum that reaches 1235 and whose widest gap runs from 759 to 1052. Half is carried by free paths of over 0.66 nm, in modes that hold 4.3% of the heat capacity. Half is carried by phonons that are faster than 2.8 km/s, and half by those that live longer than 0.27 ps. These medians follow whichever modes still carry the heat, so more scattering can raise them.", "By frequency, in steps of 100 cm⁻¹ from zero, the shares of the heat are 54, 21, 9, 3, 5, 3 and 3%, with 2% above 700. By branch, counted from the lowest at each wavevector, the first 6 carry 8, 18, 22, 9, 6 and 5%, and the other 30 together 33%.", "These are the 8 modes with the largest shares of the heat on this mesh of 686 wavevectors, each with its number of equivalent wavevectors, its frequency, speed and lifetime, and their joint share: branch 3 at q = (0, 0, 1/7), ×2, 29 cm⁻¹, 4.3 km/s, 4.2 ps, 2.6%; branch 2 at q = (1/7, 1/7, 0), ×4, 35 cm⁻¹, 3.4 km/s, 3.9 ps, 2.5%; branch 3 at q = (1/7, 0, 0), ×2, 26 cm⁻¹, 3.8 km/s, 4.1 ps, 1.9%; branch 2 at q = (0, 0, 1/7), ×2, 24 cm⁻¹, 3.6 km/s, 3.9 ps, 1.7%; branch 2 at q = (0, 1/7, 1/7), ×4, 34 cm⁻¹, 3.8 km/s, 1.9 ps, 1.5%; branch 3 at q = (1/7, 1/7, 0), ×4, 41 cm⁻¹, 4.1 km/s, 1.5 ps, 1.4%; branch 3 at q = (1/7, 1/7, 1/7), ×4, 60 cm⁻¹, 5.1 km/s, 1.1 ps, 1.4%; branch 2 at q = (0, 1/7, 0), ×2, 25 cm⁻¹, 3.7 km/s, 2.7 ps, 1.2%. The modes nearest Γ also stand for the longer waves that the mesh misses, so their shares, and those of the lowest frequencies, depend on the mesh. The four-phonon rates are sampled at random, so the lifetime and share of a mode that is scattered mostly that way can be far off.", "It would be 171% higher without four-phonon scattering, the same with one isotope of each element, and the same by relaxation times, which treat every collision as resisting the flow. The rise without four-phonon scattering is more than those collisions' share suggests, partly since it rests on modes with little other scattering, which are sampled coarsely. Tunnelling between modes gives 68% of it, or 0.85 W/(m K), which is left out of the shares of the heat above. Our own correction for the longest sound waves, which phono3py's mesh samples poorly, gives 3% of the conductivity. In grains of 100 nm, whose walls scatter every phonon, it is 1.23 W/(m K), or 99% as much. That includes 0.85 W/(m K) of tunnelling, which was calculated again with the walls' scattering added to the modes' widths. Of the heat in those grains, tunnelling aside, half is carried below 94 cm⁻¹ and nine tenths below 476, and the lowest three branches carry 47%. With tunnelling, the conductivity within such a grain is 1.20 W/(m K) along a, 1.21 along b and 1.27 along c. Tunnelling isn't calculated again for the mean values without four-phonon scattering and with one isotope of each element, but is held at 0.85 W/(m K).", "By the fitted force constants, the lowest optical mode at Γ is 59 cm⁻¹, with 94% of its kinetic energy on O (26% on O2 and 24% on O1); and the lowest mode of the waves that double the cell, at q = (1/2, 1/2, 1/2), is 33 cm⁻¹, with 58% of its kinetic energy on O (20% on O2 and 16% on O1), 26% on Ga and 15% on P. Under 40 cm⁻¹ the fit can be off by tens of cm⁻¹, and can hide a weak instability. A mode can be low because its atoms are heavy, so these shares needn't show which atom is held most loosely.", "At 600 K its phonons are strongly damped. Heat then also shifts their frequencies, which is left out, and can change the value by a third or more. The widths and the four-phonon share may be too high, and the conductivity too low, since the crystal has stiff bonds, with phonons up to 1235 cm⁻¹, and where such bonds swing, as in a molecular ion, this method can overstate four-phonon scattering.", "A separate calculation of its harmonic spectrum, by frozen waves, found no imaginary mode at its own wavevectors."]}, "run_times": {"this_property": ["Drawing of randomly displaced supercells: 2 s on 4 vCPUs (AMD EPYC).", "r²SCAN single point, 94 runs: from 7 s (36 atoms, 6 k-points) to 35 s (48 atoms, 2×2×2 k-mesh) on 4 vCPUs (AMD EPYC), summing to 25 min.", "r²SCAN single point, 52 runs (60 atoms): from 6 s (6 k-points) to 11 s (2×2×2 k-mesh) on 16 vCPUs (AMD EPYC), summing to 7.2 min.", "r²SCAN DFPT permittivity and Born charges with their ground state (12 atoms, 64 k-points, further k-points of its own for the field's response): 12 s on 16 vCPUs (AMD EPYC).", "phono3py and FourPhonon, phonon Boltzmann transport with three-phonon scattering and randomly sampled four-phonon processes, after a fit of force constants to given forces (12 atoms, 686 three-phonon q-points): 6.6 min on 16 vCPUs (AMD EPYC).", "Together these used 5.4 vCPU-hours."]}}